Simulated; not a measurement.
{"formula": "Mn2GaB2", "space_group": "Cmmm", "property": "magnetic moments under pressure", "method": {"name": "r²SCAN, from cells of slightly less and more volume with the shape and atoms relaxed, at 0 K", "program": "dft", "known_error": "In our tests of r²SCAN on three strongly magnetic metals, the net moment's fall with pressure was within 12% of the measured one in two of them, but three times too small in YFe₂, and in 29 crystals whose d ln m/d ln V was 1 or more, another meta-GGA found no magnetic order in half, and typically differed by a factor of two in the rest."}, "notes": ["r²SCAN can give V, Cr or Mn moments that are too large, or that the real metal lacks, and may then make it far too soft. In one test, on ten metals in which a third or more of the atoms were of those elements and had at least 1 μB, three bulk moduli were 24 to 43% below the measured ones, and the rest within 18%.", "The remaining notes are on the crystal's structure and ground state.", "r²SCAN can give a metal moments that are too large, or that the real one lacks, and can choose the wrong order."], "values": {"log_moment_slope_with_log_volume": 1.51, "hydrostatic_bulk_modulus_GPa": 127}, "structure": {"cell": {"a": 2.983, "b": 10.921, "c": 3.054}, "sites": [["Mn", "4i", 0, 0.1422, 0], ["Ga", "2c", 0.5, 0, 0.5], ["B", "4j", 0, 0.2906, 0.5]], "relaxed_in": "r²SCAN", "starting_structure": "a calculated one from the Open Quantum Materials Database"}, "ground_state": {"method": "r²SCAN", "program": "dft", "energy_above_hull_meV_per_atom": 89, "magnetic_order": "antiferromagnetic"}, "notes_on_the_results": {"notes": ["With 2% less and more volume (steps of 0.02 in ln V), and the shape and atoms relaxed, in the same magnetic order, the pressure changes by +2.67 and −2.40 GPa, which is a bulk modulus of 127 GPa. Each 1% of volume changes a by 0.17%, b by 0.19% and c by 0.64%.", "The integral of the spin density's size, which is 1.31 μB per atom, changes by −3.09% when squeezed and by +2.96% when stretched, so d ln m/d ln V is 1.51."]}, "run_times": {"this_property": ["r²SCAN relaxation in a fixed cell, 6 runs (10 atoms, 864 k-points, spin-polarised): from 17 s (3 steps) to 23 s (4 steps) on 16 vCPUs (AMD EPYC), summing to 1.9 min."]}}